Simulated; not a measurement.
{"formula": "SrMgIrZn", "space_group": "R3m", "property": "orbital make-up of the electronic states", "method": {"name": "r²SCAN, with Löwdin's projections of the states", "program": "our DFT code", "known_error": "In our tests on 61 crystals, our DFT code and VASP agreed within 0.05 eV on a centre and 1 point on a share nine times in ten, but another choice of orbitals often changes a share by 10 to 60% of itself, and typically moves a centre by 0.1 eV, or by 0.3 for an early metal's d and 0.7 for a metal's p."}, "notes": ["Our DFT code projects the states on free atoms' orbitals, made orthogonal by Löwdin's method, and our own script averages over energy, so counts and shares are approximate.", "A shell's centre is the mean energy of the middle 80% of its filled states, over all its element's atoms, and its marks are the means around their 10% and 90% points. Its count includes its share of the bonds, so a formally empty shell has one too.", "In our tests against measurement (in arXiv:1505.05245 and arXiv:2007.11150), r²SCAN put the d states of Zn and Cd 1.6 to 3.2 eV too high.", "Energies are from the Fermi level, and states are counted down to −12 eV, or −17 for Zn 3d. A shell may have gaps between its marks, so its centre is a mean and needn't be a level. Weight in a distant band can pull a mark far out, and the centre too.", "Densities of states are of both spins, and are converged to about 5%, except beside narrow peaks and in dips. Those at the Fermi level are averaged over about 0.1 eV, so beside a steep edge they take in its tail.", "The empty d shell of Sr is projected on for the shares, and not for the counts.", "The d shell of Sr is wide enough to take in part of the neighbours' states, so its weight at the Fermi level can be too high.", "These states are calculated without spin–orbit coupling, which would split Ir 5d."], "caution": "Some of these results are doubtful; see the notes after them.", "values": {"filled_shells": {"Ir 5d": {"electrons_per_atom": 8.8, "centre_eV": -2.05, "lower_mark_eV": -3.5, "upper_mark_eV": -1.2}, "Zn 3d": {"electrons_per_atom": 10.0, "centre_eV": -7.22, "lower_mark_eV": -7.4, "upper_mark_eV": -7.0}}, "states_at_the_fermi_level_per_eV_per_atom": 0.48, "mean_states_per_eV_per_atom_in_ranges_from_the_fermi_level": {"−1.5 to 0 eV": 0.48, "−0.3 to 0 eV": 0.51, "0 to 0.3 eV": 0.48, "0 to 1.5 eV": 0.6}, "shares_at_the_fermi_level_percent": {"Ir 5d": 27, "Sr 4d": 27, "Zn 3d": 1, "the rest": 46}, "states_at_the_fermi_level_per_eV_per_atom_of_its_element": {"Sr 4d": 0.51, "Ir 5d": 0.52, "Zn 3d": 0.015}}, "structure": {"cell": {"a": 4.421, "c": 16.77}, "sites": [["Sr", "3a", 0, 0, 0], ["Mg", "3a", 0, 0, 0.1885], ["Ir", "3a", 0, 0, 0.803], ["Zn", "3a", 0, 0, 0.4636]], "relaxed_in": "r²SCAN", "starting_structure": "a calculated one from the Alexandria database"}, "ground_state": {"method": "r²SCAN", "program": "our DFT code", "energy_above_hull_meV_per_atom": 87, "magnetic_order": "none"}, "notes_on_the_results": {"notes": ["Within 1.5 eV of the Fermi level the density of states, per eV and atom and averaged over about 0.1 eV, is highest (1.23) at the lower end of that range. Within 1.5 eV of the Fermi level it is lowest (0.28) at −0.70 eV.", "The rest of the states lies in shells that aren't named, such as most elements' outer s, or in no orbital, as between the atoms. At the Fermi level it is so large that the named shells are a poor description. Most metals' empty p shells aren't projected on, so their neighbours' counts and shares take in part of that weight."]}, "run_times": {"this_property": ["Our DFT code, r²SCAN single point with density of states, 2 runs (4 atoms, 10×10×10 k-mesh, 18×18×18 k-mesh for the density of states): 14 to 16 s each on 16 vCPUs (AMD EPYC).", "Of these, the runs added for the analysis of the shells (methods run: r²SCAN) used 4.3 vCPU-minutes.", "Of these, the runs added for the analysis of the Fermi level (methods run: r²SCAN) used 3.7 vCPU-minutes.", "A calculation may also rest on runs that weren't added for it."]}}